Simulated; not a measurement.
{"formula": "Ni4Cu4Zn", "space_group": "I4/mmm", "property": "relaxed structure and formation energy", "method": {"name": "r²SCAN", "program": "dft", "known_error": "On magnetic metals in our tests, it missed measured formation enthalpies by 0.08 eV per atom and volumes by 2% on average. Its competing phases and elements may have used any of our builds. Put on one zero, their energies agreed within 0.13 meV per atom in nine of ten, but about one magnetic run in fifty ended in another state."}, "notes": ["A learned potential took the relaxation's first steps, and DFT finished it. No distortion of lower symmetry was looked for, except any that an order of spins or orbitals brings, so the crystal may be unstable against one.", "The hull is built from a list of measured and predicted phases of these elements, in the same method. Most of those were relaxed by a learned potential and then loosely by DFT, which in a few left the potential's cell as it was.", "In our tests the cohesive energies of 22 transition metals missed by 0.4 eV per atom on average, and a compound carries its elements' errors in proportion.", "The states at the Fermi level are averaged over about 0.1 eV.", "The formation energy is relative to ferromagnetic fcc Ni, fcc Cu and hcp Zn.", "Our list of phases has no other structure of this formula, so none was compared."], "caution": "Some of these results are doubtful; see the notes after them.", "structure": {"cell": {"a": 7.463, "c": 3.582}, "sites": [["Ni", "8i", 0.3385, 0, 0], ["Cu", "8h", 0.3312, 0.3312, 0], ["Zn", "2a", 0, 0, 0]], "relaxed_in": "r²SCAN", "before_relaxation": {"source": "a calculated one from the Alexandria database", "space_group": "I4/mmm", "cell": {"a": 7.57, "c": 3.627}, "sites": [["Ni", "8i", 0.3386, 0, 0], ["Cu", "8h", 0.3312, 0.3312, 0], ["Zn", "2a", 0, 0, 0]]}}, "values": {"formation_energy_eV_per_atom": -0.018, "energy_above_hull_meV_per_atom": 39, "cohesive_energy_eV_per_atom": 3.98, "band_gap_eV": 0.0, "states_at_fermi_level_per_eV_per_atom": 0.55, "unenhanced_sommerfeld_coefficient_mJ_per_K2_per_mol_of_atoms": 1.29, "density_g_per_cm3": 9.23, "volume_Å3_per_atom": 11.08, "magnetic_order": "antiferromagnetic", "kind_of_order_is_decided_in_this_method": true, "net_moment_μB_per_formula_unit": 0.0, "dimensions_of_bonding": 3, "is_polar": false, "nearest_neighbours_Å": {"Ni–Ni": 2.41, "Ni–Cu": 2.47, "Cu–Zn": 2.53}, "neighbours": {"Ni": "5 Ni (1 at 2.41 and 4 at 2.47 Å), 6 Cu (2 at 2.47 and 4 at 2.53 Å) and 1 Zn at 2.53 Å [cuboctahedron]", "Cu": "6 Ni (2 at 2.47 and 4 at 2.53 Å), 4 Cu (2 at 2.48 and 2 at 2.52 Å) and 2 Zn at 2.53 Å [cuboctahedron]", "Zn": "8 Cu at 2.53 Å and 4 Ni at 2.53 Å [cuboctahedron]"}, "shortest_distances_of_other_pairs_Å": {"Zn–Zn": 3.58}, "lowest_mixture_of_other_formulas": [{"formula": "Cu", "share_of_atoms": 0.444}, {"formula": "Ni", "share_of_atoms": 0.333}, {"formula": "NiZn", "space_group": "P4/mmm", "share_of_atoms": 0.222, "formation_energy_eV_per_atom": -0.254, "structure_is_from": "the Materials Project"}], "energy_above_that_mixture_meV_per_atom": 39}, "notes_on_the_results": {"notes": ["The relaxed crystal is itself among the listed phases, one from Alexandria.", "DFT often gives a metal weak moments that the real one lacks, so this one's may not be real."]}, "run_times": {"relaxation_and_ground_state": ["The learned potential PET-OMat, first guess at the structure, which DFT may not use (9 atoms): 11 s on 4 vCPUs (AMD EPYC).", "r²SCAN single point, 7 runs: from 7 s (9 atoms, 81 k-points, spin-polarised) to 60 s (9 atoms, 1,029 k-points, spin-polarised) on 4 vCPUs, summing to 2.9 min.", "r²SCAN single point, 6 runs (spin-polarised): from 15 s (18 atoms, 160 k-points, light settings) to 44 s (18 atoms, 180 k-points, light settings) on 16 vCPUs, summing to 2.4 min.", "r²SCAN relaxation, 4 runs (9 atoms, spin-polarised): from 10 s (375 k-points, 5 steps) to 16 s (1,029 k-points, 4 steps) on 16 vCPUs, summing to 51 s.", "r²SCAN single point, 3 runs (spin-polarised, light settings): from 96 s (18 atoms, 160 k-points) to 5.0 min (9 atoms, 320 k-points) on 4 vCPUs (Intel Xeon), summing to 8.7 min.", "r²SCAN single point, 2 runs (18 atoms, 160 k-points, spin-polarised, light settings): 20 to 30 s each on 16 vCPUs (AMD EPYC).", "r²SCAN single point with band energies (18 atoms, 648 k-points, bands at 138 k-points, spin-polarised): 48 s on 16 vCPUs (AMD EPYC).", "Together these used 2.1 vCPU-hours."]}}